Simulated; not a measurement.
{"formula": "YPt8Ag3", "space_group": "R3m", "property": "electric field gradients and quadrupole couplings", "method": {"name": "r²SCAN", "program": "dft", "known_error": "These runs use's own PAW data, which differ from the ground state's."}, "notes": ["The gradients are for atoms at rest. Vzz is the tensor's principal value of largest size. A site's number counts its element's sites in the structure's order.", "Spin–orbit coupling is left out, which can move the gradients at and beside Pt. In our tests it moved some heavy elements' by next to nothing, and Bi's in Bi₂Se₃ by over half."], "caution": "Some of these results are doubtful; see the notes after them.", "values": {"sites": {"Y": {"Vzz_1e21_V_per_m2": -0.09, "asymmetry": 0.0}, "Pt1": {"Vzz_1e21_V_per_m2": -15.2, "asymmetry": 0.0, "Vzz_axis": "along c"}, "Pt2": {"Vzz_1e21_V_per_m2": -22.9, "asymmetry": 0.0, "Vzz_axis": "along c"}, "Pt3": {"Vzz_1e21_V_per_m2": -22.7, "asymmetry": 0.22, "Vzz_axis": "at 35° to its shortest bond (to Pt)"}, "Pt4": {"Vzz_1e21_V_per_m2": -16.5, "asymmetry": 0.36, "Vzz_axis": "at 35° to its shortest bond (to Pt)"}, "Ag1": {"Vzz_1e21_V_per_m2": 1.55, "asymmetry": 0.0}, "Ag2": {"Vzz_1e21_V_per_m2": -0.59, "asymmetry": 0.0}, "Ag3": {"Vzz_1e21_V_per_m2": 1.27, "asymmetry": 0.0}}}, "structure": {"cell": {"a": 5.292, "c": 25.964}, "sites": [["Y", "3a", 0, 0, 0], ["Pt", "3a", 0, 0, 0.1874], ["Pt", "3a", 0, 0, 0.6876], ["Pt", "9b", 0.1662, 0.8338, 0.2707], ["Pt", "9b", 0.1668, 0.8332, 0.7708], ["Ag", "3a", 0, 0, 0.3838], ["Ag", "3a", 0, 0, 0.502], ["Ag", "3a", 0, 0, 0.871]], "relaxed_in": "r²SCAN", "starting_structure": "a calculated one from the Alexandria database"}, "ground_state": {"method": "r²SCAN", "program": "dft", "energy_above_hull_meV_per_atom": 21, "magnetic_order": "none"}, "notes_on_the_results": {"notes": ["At Pt4, a coarser mesh of k-points changes the gradient by 7%.", "By Löwdin's projections in the DFT code, Pt2's d orbitals hold 9.00 electrons, and dxy + dx²−y² − (dxz + dyz)/2 − dz² is +0.19, with z along the axis of Vzz; Pt3's d orbitals hold 9.02 electrons, and dxy + dx²−y² − (dxz + dyz)/2 − dz² is +0.21, with z along the axis of Vzz; Pt4's d orbitals hold 9.03 electrons, and dxy + dx²−y² − (dxz + dyz)/2 − dz² is +0.23, with z along the axis of Vzz. These counts move charge from anions to cations, so they compare only between sites with like neighbours, and to about 0.03 electron. A positive imbalance makes Vzz more positive, but uneven p orbitals, which aren't counted, often outweigh it.", "The gradient at Pt1, Pt2, Pt3 and Pt4 is what is left of large parts that cancel.", "At Y, Ag1, Ag2 and Ag3, a coarser mesh of k-points may change the gradient by up to a quarter, or by 0.04 × 10²¹ V/m² where it is small.", "We haven't compared a gradient at Pt1, Pt2, Pt3 and Pt4 with measurement, so the known error doesn't cover it."]}, "run_times": {"this_property": ["r²SCAN single point with electric field gradients (12 atoms, 864 k-points): 2.3 min on 4 vCPUs (Intel Xeon).", "r²SCAN single point with electric field gradients on a coarser k-mesh as a check (12 atoms, 500 k-points): 2.1 min on 4 vCPUs (Intel Xeon).", "r²SCAN single point (12 atoms, 500 k-points): 99 s on 4 vCPUs (Intel Xeon).", "Together these used 24 vCPU-minutes."]}}